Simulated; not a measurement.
{"formula": "LaAl2", "space_group": "Fd-3m", "property": "shifts of the vibrations at Γ with pressure", "method": {"name": "harmonic modes at Γ, from force constants by perturbation theory in r²SCAN, in cells with 2% less and more volume, with the shape and atoms relaxed", "program": "Our DFT code, with our own scripts for the modes and their slopes", "known_error": "In our only test on a metal, Sb, the slope was nearly twice the measured one, while in 14 insulators without moments, half of 62 measured slopes, all under 10 cm⁻¹ per GPa, were met within 0.4."}, "notes": ["A Grüneisen parameter is −d ln ν/d ln V, and a slope is that times the frequency over the bulk modulus, both at zero pressure and 0 K.", "In our tests, two codes' Grüneisen parameters differed by up to 0.15 for lines above 170 cm⁻¹, and mostly by up to 0.4 for those from 90 to 150, and none under 90 was compared. For a line near 90 cm⁻¹ that pressure softens fast, they were −5.9 and −4.4.", "In our tests on 20 non-magnetic metals in r²SCAN, 1.5 times the k-points along each axis changed the highest line's Grüneisen parameter by 3% or less in 18, and by 10 and 14% in the other two.", "The k-points can move a metal's low modes far: in our tests a denser mesh raised one by half in one metal, and made a large imaginary one real in another."], "caution": "Some of these results are doubtful; see the notes after them.", "structure": {"origin_choice": 2, "cell": {"a": 8.134}, "sites": [["La", "8a", 0.125, 0.125, 0.125], ["Al", "16d", 0.5, 0.5, 0.5]], "relaxed_in": "r²SCAN", "starting_structure": "a calculated one from the Materials Project"}, "values": {"highest_mode_slope_cm-1_per_GPa": 8.7, "highest_mode_gruneisen_parameter": 1.95, "least_gruneisen_parameter_of_modes_from_50_cm-1": 1.0, "modes": [{"frequency_cm-1": 108, "symmetry": "T2g", "allowed_in": "Raman", "gruneisen_parameter": 1.0, "slope_cm-1_per_GPa": 1.6, "kinetic_energy_and_motion": "La 100%"}, {"frequency_cm-1": 162, "symmetry": "T1u", "allowed_in": "infrared", "gruneisen_parameter": 1.6, "slope_cm-1_per_GPa": 3.8, "kinetic_energy_and_motion": "Al 74%, La 26%"}, {"frequency_cm-1": 204, "symmetry": "T2u", "allowed_in": "neither Raman nor infrared", "gruneisen_parameter": 1.16, "slope_cm-1_per_GPa": 3.4, "kinetic_energy_and_motion": "Al 100%"}, {"frequency_cm-1": 222, "symmetry": "Eu", "allowed_in": "neither Raman nor infrared", "gruneisen_parameter": 1.89, "slope_cm-1_per_GPa": 5.9, "kinetic_energy_and_motion": "Al 100%"}, {"frequency_cm-1": 248, "symmetry": "T1u", "allowed_in": "infrared", "gruneisen_parameter": 1.98, "slope_cm-1_per_GPa": 7.0, "kinetic_energy_and_motion": "Al 98%"}, {"frequency_cm-1": 315, "symmetry": "A2u", "allowed_in": "neither Raman nor infrared", "gruneisen_parameter": 1.95, "slope_cm-1_per_GPa": 8.7, "kinetic_energy_and_motion": "Al 100%"}], "bulk_modulus_GPa": 70}, "measured": ["Measured: bulk modulus 69 GPa."], "ground_state": {"method": "r²SCAN", "program": "our DFT code", "energy_above_hull_meV_per_atom": 0, "magnetic_order": "none"}, "notes_on_the_results": {"notes": ["If it's really a metal, free electrons largely hide the infrared lines.", "A separate calculation of its harmonic spectrum, by frozen waves, found no imaginary mode at its own wavevectors.", "The remaining notes are on the crystal's structure and ground state.", "Only estimates put some other structures of this formula higher, so one may still be lower. They rest partly on a stored DFT result in VASP's r²SCAN, shifted by a fit to the scale of our DFT code's r²SCAN, and partly on a structure that a learned potential relaxed, and DFT didn't."]}, "run_times": {"this_property": ["Our DFT code, r²SCAN relaxation in a fixed cell (6 atoms, 9×9×9 k-mesh, 1 step): 5 s on 4 vCPUs (AMD EPYC).", "Our DFT code, r²SCAN relaxation in a fixed cell, 2 runs (6 atoms, 9×9×9 k-mesh, 1 step): 10 to 11 s each on 4 vCPUs (AMD EPYC).", "Our DFT code, r²SCAN DFPT Γ-point phonons with their ground state, 3 runs (6 atoms, 9×9×9 k-mesh): 56 to 65 s each on 16 vCPUs (AMD EPYC), summing to 3.0 min.", "Together these used 50 vCPU-minutes."]}}